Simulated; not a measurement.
{"formula": "Sr2AcPaSb4", "space_group": "P2/m", "property": "refractive index and optical absorption", "method": {"name": "r²SCAN+rVV10 by independent particles, moved to HSE06's gap, without excitons, local fields, phonons or spin–orbit coupling", "program": "dft", "known_error": "In our tests on 54 crystals with direct gaps over 1.2 eV, it missed the refractive index measured below the gap by 3% on average, while Abbe numbers were about a quarter too high, and absorption near the edge was often only half the measured."}, "notes": ["If p, d or f levels of Pa and Sb form a band edge, spin–orbit coupling mixes them, which can brighten a weak or forbidden transition, though not one that parity forbids, and can shrink the spread between polarisations. r²SCAN+rVV10 misplaces the f levels of Pa, so the transitions from or to them are unreliable.", "The onsets share the error of HSE06's gap. In our three tests on gaps that end in an empty f level, HSE06 without spin–orbit coupling lay 0 to 1.1 eV above the measured optical gap.", "The remaining notes are on the crystal's structure and ground state.", "Few compounds of Pa have been made, so a missing competing phase is likelier than usual.", "The ground state's two gaps alone don't show whether spin–orbit coupling has inverted the bands.", "With spin–orbit coupling a gap in r²SCAN+rVV10 is usually too narrow, unless the bands are inverted, so it needn't be nearer the real one than the gap without."], "caution": "Some of these results are doubtful; see the notes after them.", "structure": {"cell": {"a": 8.056, "b": 4.651, "c": 8.053, "beta": 109.3}, "sites": [["Sr", "1a", 0, 0, 0], ["Sr", "1e", 0.5, 0.5, 0], ["Ac", "1f", 0, 0.5, 0.5], ["Pa", "1g", 0.5, 0, 0.5], ["Sb", "2m", 0.2678, 0, 0.7345], ["Sb", "2n", 0.2773, 0.5, 0.2752]], "relaxed_in": "r²SCAN+rVV10", "starting_structure": "a calculated one from the Alexandria database"}, "values": {"refractive_index_at_long_wavelengths": 3.85, "electronic_permittivity": 14.8, "refractive_index_at_589_nm": 3.13, "refractive_index_at_589_nm_by_polarisation": {"nearly perpendicular to the bc plane": 2.95, "along b": 3.21, "at 5° from c": 3.23}, "birefringence_at_long_wavelengths": 0.358, "birefringence_at_589_nm": 0.283, "abbe_number": null, "onset_of_direct_absorption_at_1_per_μm_eV": 0.65, "onset_above_band_gap_eV": 0.16, "onset_of_direct_absorption_at_10_per_μm_eV": 1.13, "direct_absorption_at_589_nm_per_μm": 36, "efficiency_of_an_ideal_solar_cell_0.5_μm_thick_by_direct_absorption_percent": 12.7}, "ground_state": {"method": "r²SCAN+rVV10", "program": "dft", "energy_above_hull_meV_per_atom": 33, "magnetic_order": "none"}, "notes_on_the_results": {"notes": ["Every transition is moved up by 0.04 eV, which makes the least direct gap 0.55 eV, as in HSE06. The band gap in HSE06 is 0.49 eV, and without phonons nothing is absorbed between the two.", "The transition across r²SCAN+rVV10's least direct gap, at Γ, is weak: its Kane energy 2|p|²/m is 0.22 eV, as a mean over polarisations. The first transition at that point whose mean Kane energy is 1 eV or more lies 0.67 eV higher.", "Some polarisation reaches 1 per μm at 0.61 eV, and at 0.89 eV all of them do, a spread of 0.29 eV. The first polarisation lies at 54° from a and the last at 10° from c, 65° apart.", "Up to 8 eV, the mean ε₂, smoothed by 0.1 eV, has peaks of 16 at 1.6 eV and 11 at 4.6 eV.", "Light of 589 nm lies above the direct gap, so the index there is the real part of a complex one, which we haven't tested and which can change fast with the wavelength. The mean index doesn't rise from 656 nm to 486, where it is 3.25 and 2.67, so it has no Abbe number.", "Sunlight (AM1.5G) offers 66.8 mA/cm² above the band gap of 0.49 eV, of which a film 500 nm thick on a mirror, with no reflection at its front, absorbs 60.1 by direct transitions. With only the radiative loss of a perfect absorber with that gap, a film's efficiency would be 12.7%.", "Spin–orbit coupling, which is left out, narrows the least direct gap by 0.19 eV, and may move the onsets by as much. A solar cell's efficiency could be far from this one.", "Spin–orbit coupling may invert these bands, which would make this spectrum's edge false.", "The remaining notes are on the crystal's structure and ground state.", "In r²SCAN+rVV10, a gap as narrow as this crystal's is often half the real one, or less."]}, "run_times": {"this_property": ["HSE06 single point with band energies (8 atoms, 54 k-points, bands at 7 k-points): 3.6 min on 32 vCPUs (Intel Xeon).", "r²SCAN+rVV10 single point with independent-particle optics, 2 runs (8 atoms, 120 k-points): 1.7 min (1 k-point for the optics, 49 empty bands) and 33 min (83 empty bands, k·p interpolation between the k-points) on 4 vCPUs (Intel Xeon).", "Together these used 4.2 vCPU-hours."]}}